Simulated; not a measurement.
{"formula": "C13H19NO5", "space_group": "P2_1", "property": "refractive index and optical absorption", "method": {"name": "r²SCAN+rVV10 by independent particles, moved to HSE06's gap, without excitons, local fields, phonons or spin–orbit coupling", "program": "dft", "known_error": "In our tests on three crystals of molecules or rare-gas atoms the refractive index was 6 to 9% too high, partly because their relaxed cells are denser than the measured ones."}, "notes": ["The onsets rest on HSE06's gap, which is too narrow in such crystals, and leave out excitons, which lower a real edge and so take back much of that error, or reverse it. In our two tests, that gap lay 0.3 and 0.4 eV above the measured edge of absorption.", "Coordinates of k are in the reciprocal axes of the conventional cell.", "The remaining notes are on the crystal's structure and ground state.", "In a crystal of molecules, the gap in r²SCAN+rVV10 was typically 35 to 45% narrower than by G₀W₀ in our tests."], "values": {"refractive_index_at_long_wavelengths": 1.62, "electronic_permittivity": 2.61, "refractive_index_at_589_nm": 1.63, "refractive_index_at_589_nm_by_polarisation": {"at 19° from a": 1.6, "along b": 1.64, "at 14° from c": 1.66}, "birefringence_at_long_wavelengths": 0.055, "birefringence_at_589_nm": 0.059, "abbe_number": 52, "onset_of_direct_absorption_at_1_per_μm_eV": 5.87, "onset_above_band_gap_eV": 0.03, "onset_of_direct_absorption_at_10_per_μm_eV": 6.31, "direct_absorption_at_589_nm_per_μm": 0, "efficiency_of_an_ideal_solar_cell_0.5_μm_thick_by_direct_absorption_percent": 0.0}, "structure": {"cell": {"a": 5.403, "b": 8.254, "c": 14.427, "beta": 95.42}, "sites": [["C", "2a", 0.0347, 0, 0.131], ["C", "2a", 0.0237, 0.3125, 0.6189], ["C", "2a", 0.0768, 0.8977, 0.0471], ["C", "2a", 0.0806, 0.7214, 0.3321], ["C", "2a", 0.0935, 0.5898, 0.6651], ["C", "2a", 0.113, 0.4671, 0.5856], ["C", "2a", 0.1533, 0.0842, 0.2891], ["C", "2a", 0.1275, 0.4137, 0.0319], ["C", "2a", 0.214, 0.6736, 0.2539], ["C", "2a", 0.2338, 0.8584, 0.6904], ["C", "2a", 0.3416, 0.8308, 0.2241], ["C", "2a", 0.3302, 0.2903, 0.0278], ["C", "2a", 0.408, 0.3602, 0.4918], ["H", "2a", -0.0042, 0.5087, 0.5235], ["H", "2a", 0.0528, 0.4013, 0.0991], ["H", "2a", 0.1038, 0.7709, 0.0658], ["H", "2a", 0.0837, 0.6279, 0.1972], ["H", "2a", 0.1307, 0.8715, 0.7518], ["H", "2a", 0.1789, 0.2051, 0.2606], ["H", "2a", 0.2176, 0.5325, 0.031], ["H", "2a", 0.2518, 0.9405, 0.0233], ["H", "2a", 0.2485, 0.5656, 0.718], ["H", "2a", 0.2366, 0.9746, 0.6546], ["H", "2a", 0.3075, 0.0594, 0.3415], ["H", "2a", 0.3094, 0.4038, 0.4266], ["H", "2a", 0.3551, 0.5803, 0.2702], ["H", "2a", 0.3445, 0.2367, 0.5048], ["H", "2a", 0.4309, 0.8099, 0.1605], ["H", "2a", 0.3818, 0.7092, 0.8976], ["H", "2a", 0.4236, 0.8208, 0.7142], ["H", "2a", 0.3926, 0.857, 0.5132], ["H", "2a", 0.4848, 0.8629, 0.2792], ["O", "2a", 0.1077, 0.6185, 0.8759], ["O", "2a", 0.1202, 0.7453, 0.6258], ["O", "2a", 0.3613, 0.2069, 0.9602], ["O", "2a", 0.3652, 0.4646, 0.5668], ["O", "2a", 0.4761, 0.2838, 0.1073], ["N", "2a", 0.1692, 0.9681, 0.2124]], "relaxed_in": "r²SCAN+rVV10", "starting_structure": "a measured one from the Crystallography Open Database"}, "ground_state": {"method": "r²SCAN+rVV10", "program": "dft", "energy_above_hull_meV_per_atom": 239, "magnetic_order": "none"}, "notes_on_the_results": {"notes": ["Every transition is moved up by 1.18 eV, which makes the least direct gap 5.86 eV, as in HSE06. That is also its band gap, to within 0.02 eV.", "The transition across r²SCAN+rVV10's least direct gap, at a point near k = (0.33, 0, −0.22), is weak: its Kane energy 2|p|²/m is 0.10 eV, as a mean over polarisations. The first transition at that point whose mean Kane energy is 1 eV or more lies 1.13 eV higher.", "Some polarisation reaches 1 per μm at 5.86 eV, and at 6.30 eV all of them do, a spread of 0.44 eV. The first polarisation lies at 36° from c and the last at 17° from a, 77° apart.", "Up to 13 eV, the mean ε₂, smoothed by 0.1 eV, has peaks of 2.0 at 7.1 eV, 1.8 at 7.9 eV and 1.6 at 8.6 eV.", "The remaining notes are on the crystal's structure and ground state.", "Its volume ends 6% smaller than in the measured structure from which it began. The calculation leaves out thermal and zero-point expansion."]}, "run_times": {"this_property": ["HSE06 single point with band energies (76 atoms, 18 k-points, bands at 9 k-points): 76 s on 32 vCPUs (Intel Xeon).", "r²SCAN+rVV10 single point with independent-particle optics (76 atoms, 30 k-points, 273 bands, k·p interpolation between the k-points): 93 s on 16 vCPUs (Intel Xeon).", "r²SCAN+rVV10 single point with independent-particle optics (76 atoms, 30 k-points, 1 k-point for the optics, 116 empty bands): 52 s on 16 vCPUs (Intel Xeon).", "Together these used 79 vCPU-minutes."]}}